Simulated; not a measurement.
{"formula": "Sr4Nb2O9", "space_group": "Immm", "property": "electric field gradients and quadrupole couplings", "method": {"name": "r²SCAN", "program": "dft", "known_error": "In our tests on 74 crystals, 83 quadrupole couplings of various elements lay typically 10% from the measured ones, and within 25% four times in five, though small ones can be far off."}, "notes": ["The gradients are for atoms at rest. Vzz is the tensor's principal value of largest size. A coupling is the size of eQVzz/h, for the isotope's tabulated quadrupole moment Q (Stone, IAEA, INDC(NDS)-0833, 2021). A site's number counts its element's sites in the structure's order.", "The remaining notes are on the crystal's structure and ground state.", "In a wide-gap oxide of Ti, V, Nb, Ta, Mo or W, the gap in r²SCAN is typically 0 to 15% below the measured edge of absorption, by our tests."], "caution": "The crystal's structure or ground state is in some doubt; see the notes after the results.", "structure": {"cell": {"a": 5.892, "b": 8.229, "c": 18.664}, "sites": [["Sr", "4g", 0, 0.2354, 0], ["Sr", "4i", 0, 0, 0.172], ["Sr", "8l", 0, 0.2301, 0.3578], ["Nb", "2b", 0, 0.5, 0.5], ["Nb", "2c", 0.5, 0.5, 0], ["Nb", "4j", 0.5, 0, 0.3375], ["O", "4h", 0, 0.2475, 0.5], ["O", "8l", 0, 0.2758, 0.136], ["O", "8m", 0.2304, 0, 0.4246], ["O", "8m", 0.2509, 0, 0.2746], ["O", "8m", 0.2717, 0, 0.0753]], "relaxed_in": "r²SCAN", "starting_structure": "a calculated one from the Materials Project"}, "values": {"sites": {"Sr1": {"Vzz_1e21_V_per_m2": -10.0, "asymmetry": 0.02, "isotope": "87Sr", "quadrupole_coupling_size_MHz": 73.8, "highest_NQR_line_MHz": 12.3}, "Sr2": {"Vzz_1e21_V_per_m2": -8.12, "asymmetry": 0.71, "isotope": "87Sr", "quadrupole_coupling_size_MHz": 59.9, "highest_NQR_line_MHz": 9.56}, "Sr3": {"Vzz_1e21_V_per_m2": 3.6, "asymmetry": 0.68, "isotope": "87Sr", "quadrupole_coupling_size_MHz": 26.6, "highest_NQR_line_MHz": 4.26}, "Nb1": {"Vzz_1e21_V_per_m2": 20.1, "asymmetry": 0.29, "Vzz_axis": "along b (towards a neighbouring O)", "isotope": "93Nb", "quadrupole_coupling_size_MHz": 156, "highest_NQR_line_MHz": 25.8}, "Nb2": {"Vzz_1e21_V_per_m2": 11.2, "asymmetry": 0.29, "Vzz_axis": "along b (towards a neighbouring O)", "isotope": "93Nb", "quadrupole_coupling_size_MHz": 86.6, "highest_NQR_line_MHz": 14.3}, "Nb3": {"Vzz_1e21_V_per_m2": -14.2, "asymmetry": 0.52, "Vzz_axis": "along b", "isotope": "93Nb", "quadrupole_coupling_size_MHz": 109, "highest_NQR_line_MHz": 17.8}, "O1": {"Vzz_1e21_V_per_m2": 2.42, "asymmetry": 0.15, "isotope": "17O", "quadrupole_coupling_size_MHz": 1.5, "highest_NQR_line_MHz": 0.448}, "O2": {"Vzz_1e21_V_per_m2": -2.08, "asymmetry": 0.73, "isotope": "17O", "quadrupole_coupling_size_MHz": 1.29, "highest_NQR_line_MHz": 0.357}, "O3": {"Vzz_1e21_V_per_m2": -0.57, "asymmetry": 0.31, "isotope": "17O", "quadrupole_coupling_size_MHz": 0.351, "highest_NQR_line_MHz": 0.104}, "O4": {"Vzz_1e21_V_per_m2": -2.46, "asymmetry": 0.07, "isotope": "17O", "quadrupole_coupling_size_MHz": 1.53, "highest_NQR_line_MHz": 0.457}, "O5": {"Vzz_1e21_V_per_m2": -3.81, "asymmetry": 0.6, "isotope": "17O", "quadrupole_coupling_size_MHz": 2.36, "highest_NQR_line_MHz": 0.667}}}, "ground_state": {"method": "r²SCAN", "program": "dft", "energy_above_hull_meV_per_atom": 67, "magnetic_order": "none"}, "notes_on_the_results": {"notes": ["By Löwdin's projections, Nb1's d orbitals hold 3.11 electrons, and dxy + dx²−y² − (dxz + dyz)/2 − dz² is +0.11, with z along the axis of Vzz; Nb2's d orbitals hold 3.13 electrons, and dxy + dx²−y² − (dxz + dyz)/2 − dz² is +0.05, with z along the axis of Vzz; Nb3's d orbitals hold 3.13 electrons, and dxy + dx²−y² − (dxz + dyz)/2 − dz² is −0.09, with z along the axis of Vzz. These counts move charge from anions to cations, so they compare only between sites with like neighbours, and to about 0.03 electron. A positive imbalance makes Vzz more positive, but uneven p orbitals, which aren't counted, often outweigh it.", "The remaining notes are on the crystal's structure and ground state.", "The crystal lies 67 meV per atom above another structure of this formula, one from the Materials Project in space group P6_3/m."]}, "run_times": {"this_property": ["r²SCAN single point with electric field gradients (30 atoms, 96 k-points): 13 s on 16 vCPUs (AMD EPYC).", "r²SCAN single point (30 atoms, 96 k-points): 22 s on 16 vCPUs (AMD EPYC).", "Together these used 9.3 vCPU-minutes."]}}